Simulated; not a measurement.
{"fragment": "NH2NH", "formula": "H3N2", "face": "HfN(100)", "about": "Part of a network of reactions for the thermal atomic layer deposition of HfN on itself. The slab was cut from the crystal at rev-vdW-DF2's lattice (a = 4.529 Å), and is 6.9 Å thick, with its lowest 50% of atoms held and Hf and N outermost. In rev-vdW-DF2 it had the lowest surface energy of 6 endings with the film's own formula, of 6 low-index faces that aren't polar, each in its smallest cell. In rev-vdW-DF2's tests of this slab with Cl, CO and an adatom, a finer k-mesh than the energies' moved an energy of adsorption by up to 0.02 eV (1.1%), a wider cell (where the site was the same) by 0.01 eV (0.6%), and more held layers by 0.07 eV (3.0%), where the percentages are of those energies' mean size. Its low work function can bring the program's warning of density in the vacuum, but 7.5 Å more vacuum moved the energies of NH₃, NH₂ and Br by at most 0.001 eV (0.1% of their binding). Vibrations are taken on a rigid slab, so by the reduced mass the stretch of a bond to one of its N, other than H's, can be a quarter or more too low.", "method": "Plane-wave PAW DFT. rev-vdW-DF2 made the structures and vibrations, from starts that learned potentials proposed, and r²SCAN+rVV10, optB88-vdW and RPBE are single points on those structures. optB88-vdW is close kin to rev-vdW-DF2, so their agreement shows little, and RPBE has no dispersion, so it binds large fragments too weakly. A star marks what is adsorbed. Each fragment is alone in its cell on a clean face, where a film that grows is crowded and rough. Energies are electronic, with no zero-point energy unless they say so. The slab is Hf40N40, with its lowest 40 atoms held, in a cell of 1.03 nm² by 22.5 Å, with a dipole correction. Its k-mesh is 2×2 shifted for structures and 3×3 for energies, which are extrapolated from a Gaussian smearing of 0.2 eV. Each energy had a search for lower electronic states. rev-vdW-DF2's also tested for a magnet, and the other methods have spin only where it found one. Free molecules and solids were relaxed in rev-vdW-DF2 too, in cells and meshes of their own, and each method has one cutoff for them and the slab. Atoms count as bonded within 1.22 times the sum of their covalent radii plus 0.1 Å, and hollows of different stacking aren't told apart. Wavenumbers are with the slab held still, so by the reduced mass the stretch of a bond to one of its atoms is too low, by up to about half where that atom is much the lighter.", "search": "The learned potential PET-MAD relaxed 40 starts, which were made by docking it at random sites. It then tried 16 changes to the lowest. Another learned potential relaxed 96 more starts. DFT relaxed 2 of the proposed structures.", "known_errors": ["Against 9 binding energies of H, O and small molecules on Ru, Rh and Ir, derived from measurements, the mean absolute error was 0.33 eV (29% of the mean size) in rev-vdW-DF2, 0.49 (43%) in r²SCAN+rVV10, 0.33 (29%) in optB88-vdW and 0.29 (25%) in RPBE. In rev-vdW-DF2, all of them were too strong. RPBE's error is mostly that of NH₃ and two alkanes, which it binds too weakly or not at all. In rev-vdW-DF2, 7 differences between them of over 0.2 eV (0.61 on average) were 25% off, and 100% had the right sign. So rev-vdW-DF2 missed our pass mark (0.2 eV and 25%, with differences under 50% off and 85% right in sign). Trends between faces are barely tested. No measured case had a halogen, a precursor or a large ligand, or was on Mo or a compound.", "A random 75 early fragments were searched again, about three times as hard and from another seed. In rev-vdW-DF2 that found a state over 0.1 eV lower (3% of a mean formation energy) in 6 of them, by at most 0.8 eV. The larger ones among them had had about 50 to 65 starts on PET-MAD, where later ones have 112."], "formation_energy_eV": {"reaction": "2 NH3(g) → NH2NH* + 1.5 H2(g)", "rev-vdW-DF2": 0.11, "r²SCAN+rVV10": 0.0, "optB88-vdW": -0.06, "RPBE": 0.86, "range": "0.92 eV, 357% of their mean size (0.17 eV without RPBE)", "signs": "differ"}, "in_rev-vdW-DF2": {"bonded": "N to 1 Hf (×2)", "bonds_to_the_slab_Å": {"N1–Hf(s)": [2.14], "N3–Hf(s)": [2.46]}, "own_bonds_Å": {"N1–H2": 1.02, "N1–N3": 1.45, "N3–H4": 1.03, "N3–H5": 1.03}, "bader_charge_e": -0.65, "bader_charges_e": {"N1": -0.87, "H2": 0.32, "N3": -0.75, "H4": 0.33, "H5": 0.33}, "work_function_eV": {"clean": 2.87, "with_it": 2.54}, "d_band_centre_of_the_bonded_atoms_when_clean_eV": 1.44, "largest_move_of_a_slab_atom_Å": 0.22, "wavenumbers_cm-1": "91 154 179 279 326 468 535 898 1102 1193 1344 1558 3230 3290 3385", "poses_and_their_eV_above_it_on_the_structures_mesh": [["N to 1 Hf (×2)", 0.0], ["N to 2 Hf", 0.52]], "structure_Å": "N1 0.00 0.00 2.09; H2 0.17 -0.38 3.03; N3 -0.44 1.38 2.20; H4 -1.31 1.43 2.75; H5 0.26 1.94 2.71; Hf(s) 0.23 -0.70 0.08; Hf(s) -0.77 2.31 -0.05"}, "run_times": ["a search for a fragment's poses with the learned potential PET-MAD (85 atoms): 356 s on 16 vCPUs (Intel Xeon).", "relaxations with a learned potential, and not DFT (85 atoms): 18 s on one shared H100.", "rev-vdW-DF2 relaxation of a slab, 3 runs (80 to 85 atoms): 41 to 115 s each on 16 vCPUs (AMD EPYC).", "rev-vdW-DF2 single point on a slab, with a search for lower electronic states, 3 runs (80 to 85 atoms): 29 to 664 s each on 16 vCPUs (AMD EPYC).", "r²SCAN+rVV10 single point on a slab, with a search for lower electronic states, 2 runs (80 to 85 atoms): 224 to 399 s each on 16 vCPUs (AMD EPYC, Intel Xeon).", "optB88-vdW single point on a slab, with a search for lower electronic states, 2 runs (80 to 85 atoms): 130 to 164 s each on 16 vCPUs (Intel Xeon).", "RPBE single point on a slab, with a search for lower electronic states, 2 runs (80 to 85 atoms): 51 to 83 s each on 16 vCPUs (AMD EPYC, Intel Xeon).", "rev-vdW-DF2 force constants of an adsorbate by finite differences in the DFT code (85 atoms): 1,108 s on 16 vCPUs (Intel Xeon)."]}